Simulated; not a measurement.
{"formula": "ScNi4Zn", "space_group": "F-43m", "property": "plasma frequency and Fermi velocity", "method": {"name": "r²SCAN", "program": "The DFT code and BoltzTraP2 26.3.1", "known_error": "In our tests on 28 metals, its plasma frequencies missed the measured ones by 13% in the median and were mostly too high, most of all in the magnets Fe and FeSn, at 1.7 and 2.6 times the measured."}, "notes": ["BoltzTraP2 interpolated the bands from 256 irreducible k-points. The sums over the Fermi surface are at 300 K, without spin–orbit coupling. The plasma frequency is Drude's, unscreened. All electrons are taken to have one mean free path λ, which isn't calculated. Correlations that make electrons heavier are left out."], "values": {"plasma_frequency_eV": 4.02, "rms_fermi_velocity_1e5_m_per_s": 3.67, "resistivity_times_mean_free_path_1e-16_ohm_m2": 11.5}, "structure": {"cell": {"a": 6.689}, "sites": [["Sc", "4a", 0, 0, 0], ["Ni", "16e", 0.6241, 0.6241, 0.6241], ["Zn", "4c", 0.25, 0.25, 0.25]], "relaxed_in": "r²SCAN", "starting_structure": "a calculated one, made by putting other elements into a structure from the Materials Project or the Crystallography Open Database and relaxing it with the learned potential PET-OMat"}, "ground_state": {"method": "r²SCAN", "program": "dft", "energy_above_hull_meV_per_atom": 0, "magnetic_order": "none"}, "notes_on_the_results": {"notes": ["On their own k-mesh, these sums have 0.57 states per eV and atom at the Fermi level."]}, "run_times": {"this_property": ["r²SCAN single point with band energies, 5 runs (6 atoms, 9×9×9 k-mesh): from 10 s (bands at 45 k-points) to 27 s (bands at 320 k-points) on 4 vCPUs (AMD EPYC), summing to 95 s.", "BoltzTraP2, band interpolation and Boltzmann transport, 3 runs (6 atoms, 6 bands): from 4 s (45 irreducible k-points) to 5 s (256 irreducible k-points) on 4 vCPUs (Intel Xeon), summing to 13 s.", "Together these used 7.2 vCPU-minutes."]}}